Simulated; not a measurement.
{"formula": "C12H8AgF3N2O4S", "space_group": "P-1", "property": "spin–orbit splittings at the band edges", "method": {"name": "r²SCAN with spin–orbit coupling", "program": "dft", "known_error": "In our tests on 11 semiconductors with no atom heavier than tellurium, r²SCAN's split-off energies were typically 5% under the measured ones (in Carrier and Wei, arXiv:cond-mat/0403409), while its gaps are usually too narrow, and its spin splittings have had only one test against measurement (Sakano et al., arXiv:1205.3005)."}, "notes": ["The bands, and so the gap, were made self-consistent with spin–orbit coupling, with no atom moved.", "The crystal has an inversion, which with time reversal keeps every level twofold, so no band's spins are split.", "Coordinates of k are in the reciprocal axes of the conventional cell.", "The remaining notes are on the crystal's structure and ground state.", "r²SCAN+rVV10 puts Cu's and Ag's filled d levels too high, so such a compound's gap is typically 0.6 to 1.1 eV too narrow, and can close."], "structure": {"cell": {"a": 8.78, "b": 8.995, "c": 9.994, "alpha": 91.5, "beta": 73.75, "gamma": 64.61}, "sites": [["Ag", "2i", 0.0923, 0.0513, 0.2114], ["C", "2i", 0.0043, 0.5654, 0.7816], ["C", "2i", 0.0141, 0.2702, 0.483], ["C", "2i", 0.0067, 0.5735, 0.1686], ["C", "2i", 0.0191, 0.1702, 0.5866], ["C", "2i", 0.1413, 0.6535, 0.5528], ["C", "2i", 0.1563, 0.5519, 0.0594], ["C", "2i", 0.1614, 0.536, 0.6572], ["C", "2i", 0.2625, 0.2574, 0.0511], ["C", "2i", 0.2693, 0.7821, 0.3801], ["C", "2i", 0.2863, 0.679, 0.4808], ["C", "2i", 0.287, 0.3905, 0.0001], ["C", "2i", 0.4729, 0.8638, 0.7175], ["O", "2i", 0.1357, 0.0457, 0.858], ["O", "2i", 0.2488, 0.7436, 0.8039], ["O", "2i", 0.3023, 0.4113, 0.6355], ["O", "2i", 0.3276, 0.8621, 0.9826], ["N", "2i", 0.1213, 0.2777, 0.1595], ["N", "2i", 0.1189, 0.8576, 0.3467], ["H", "2i", 0.1013, 0.3037, 0.7845], ["H", "2i", 0.1298, 0.2881, 0.432], ["H", "2i", 0.1375, 0.1081, 0.6168], ["H", "2i", 0.1691, 0.6584, 0.0206], ["H", "2i", 0.3595, 0.1297, 0.0051], ["H", "2i", 0.379, 0.8069, 0.3251], ["H", "2i", 0.4066, 0.3666, 0.9149], ["H", "2i", 0.4095, 0.6237, 0.5048], ["S", "2i", 0.2735, 0.8806, 0.8566], ["F", "2i", 0.3938, 0.2912, 0.3084], ["F", "2i", 0.4383, 0.8991, 0.5968], ["F", "2i", 0.4705, 0.0298, 0.2438]], "relaxed_in": "r²SCAN+rVV10", "starting_structure": "a measured one from the Crystallography Open Database"}, "values": {"r²SCAN_gap_without_the_coupling_eV": 2.06, "r²SCAN_gap_with_the_coupling_eV": 2.04, "valence_top_at": "near k = (0.42, 0.58, 0.33)", "conduction_bottom_at": "zone-boundary point k = (0, 0.5, 0)", "valence_spin_splitting_meV": 0, "valence_spin_splitting_coefficient_α_eV_Å": 0, "conduction_spin_splitting_meV": 0, "conduction_spin_splitting_coefficient_α_eV_Å": 0}, "ground_state": {"method": "r²SCAN+rVV10", "program": "dft", "energy_above_hull_meV_per_atom": 317, "magnetic_order": "none"}, "notes_on_the_results": {"notes": ["Without the coupling, neither edge is a threefold level that lies clear of the other bands, so no split-off energy is given.", "The remaining notes are on the crystal's structure and ground state.", "Its volume ends 8% smaller than in the measured structure from which it began. The calculation leaves out thermal and zero-point expansion."]}, "run_times": {"this_property": ["r²SCAN single point, 2 runs (62 atoms): 13 s (18 k-points) and 38 s (60 k-points) on 16 vCPUs (Intel Xeon).", "r²SCAN single point with band energies, 3 runs (62 atoms, 18 k-points): from 14 s (bands at 44 k-points) to 22 s (bands at 78 k-points) on 16 vCPUs, summing to 54 s.", "r²SCAN+SOC single point with band energies (62 atoms, 18 k-points, with a search for the band edges over many further k-points): 56 s on 16 vCPUs (Intel Xeon).", "Together these used 43 vCPU-minutes."]}}